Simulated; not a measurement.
{"series": "A molecule breaks one of a surface atom's bonds (the etchant: HCl; the proton's relay: none; the surface: Si(111), with one Cl on each top Si atom; the site: 1; the atom's end groups at first: Cl; the kind of bond: one to the solid; the earlier steps' gas: Cl₂)", "what_changes": "the number of earlier steps on that atom", "about": "These values are gathered from the members' own records, and the series may have further members that aren't given here. A pair of members is compared in the methods that have both. The methods disagree on it if two put it in opposite orders, each by more than any stated margin, and it's otherwise too close to tell if one is within that margin. Signs are counted likewise. A percentage is null where the mean size is within the margin. Agreement between methods doesn't show that they're right.", "quantities": [{"quantity": "the adsorption energy, in eV", "methods_and_checks": ["Plane-wave PAW DFT on slabs in the DFT code, with no zero-point terms. A learned potential proposed the structures, r²SCAN+rVV10 converged them, and any other method is a single point on those. Where 17 saddles from the same search were set against experiments, mostly for small molecules on silicon and metals, r²SCAN+rVV10's energy from the gas was off by 0.38 eV on average (70% of their mean size), and too low in 16. Against seven measured activation energies of eliminations from silanes, halodisilanes and germanes in the gas, r²SCAN+rVV10 with zero-point terms was off by 0.18 eV on average (8%), and missed our mark on the changes between like reactions (0.28 eV off, or about 100% of their mean size). On those molecules ωB97M-V (7%) and CCSD(T) (5%) met our marks. The highest step of one atom's removal didn't predict the measured activation energies of eight whole etches of Si and SiO₂, and missed our mark. Three of those, all by halogens or their atoms, had a stage for which no path to a stable product was found, and the other five were off by 0.8 eV on average (about 80%). RPBE has no dispersion term, so can put a state that dispersion binds, as it does a large adsorbed molecule, far too high. The methods' agreement is therefore also counted without it."], "members": [{"member": "0, (*Si)₃SiCl, bond to *Si (a back bond)", "note": "Its own record lists a doubt.", "r²SCAN+rVV10": -0.15, "HSE06-D3(BJ)": -0.16, "rev-vdW-DF2": -0.14, "RPBE": 0.06}, {"member": "1, (*Si)₂SiCl₂, bond to *Si (a back bond)", "note": "Its own record lists a doubt. In the surface before the step Cl74 lies 2.2 Å under Si46, where it may not get directly from the gas. Its layer is crowded, and the value includes that strain or its relief.", "r²SCAN+rVV10": -0.18, "HSE06-D3(BJ)": -0.19, "rev-vdW-DF2": -0.17, "RPBE": 0.02}], "agreement": {"margin": 0.03, "all methods but RPBE": {"on_each_member's_sign": {"agree": 2, "disagree": 0}, "on_each_pair's_order": {"agree": 0, "disagree": 0, "too_close_to_tell": 1}}, "all methods": {"on_each_member's_sign": {"agree": 0, "disagree": 1, "too_close_to_tell": 1}, "on_each_pair's_order": {"agree": 0, "disagree": 0, "too_close_to_tell": 1}}, "HSE06-D3(BJ) against r²SCAN+rVV10": {"on_each_member's_sign": {"agree": 2, "disagree": 0}, "on_each_pair's_order": {"agree": 0, "disagree": 0, "too_close_to_tell": 1}, "mean_difference": -0.01, "mean_absolute_difference_as_percent_of_the_mean_size": 6.1, "mean_absolute_difference_in_changes_between_members_as_percent_of_their_mean_size": null}, "rev-vdW-DF2 against r²SCAN+rVV10": {"on_each_member's_sign": {"agree": 2, "disagree": 0}, "on_each_pair's_order": {"agree": 0, "disagree": 0, "too_close_to_tell": 1}, "mean_difference": 0.01, "mean_absolute_difference_as_percent_of_the_mean_size": 6.1, "mean_absolute_difference_in_changes_between_members_as_percent_of_their_mean_size": null}, "RPBE against r²SCAN+rVV10": {"on_each_member's_sign": {"agree": 0, "disagree": 1, "too_close_to_tell": 1}, "on_each_pair's_order": {"agree": 0, "disagree": 0, "too_close_to_tell": 1}, "mean_difference": 0.205, "mean_absolute_difference_as_percent_of_the_mean_size": 124.2, "mean_absolute_difference_in_changes_between_members_as_percent_of_their_mean_size": null}}}]}